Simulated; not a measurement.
{"formula": "WO3", "space_group": "Pbcn", "property": "Seebeck coefficient against doping and temperature", "of": {"carriers": "electrons"}, "method": {"name": "Boltzmann equation at a constant relaxation time, on HSE06's bands with spin–orbit coupling, as our own script fitted them to its levels and r²SCAN's", "program": "The DFT code and BoltzTraP2 26.3.1"}, "notes": ["BoltzTraP2 interpolated the bands from 190 k-points that symmetry leaves distinct, and misses further points near the edges by about 2 meV.", "Each mass is that of one parabolic band with as many electrons and the same conductivity or Seebeck coefficient.", "While one sign of carrier conducts, the coefficient depends on how the relaxation time changes with energy, and not on its length. The second set of values has scattering in proportion to the density of states, which in doped crystals missed measurements by more, nearly always falling short, and sometimes had the wrong sign.", "The highest power factor is sought among the dopings of 10¹⁷ to 10²¹ per cm³ that give the coefficient the carriers' own sign, and leave the Fermi level within 0.5 eV of the gap.", "Doping only moves the Fermi level in the static crystal's bands, which is crude at 10²¹ per cm³. Phonon drag and polarons are left out, and whether the crystal can be so doped or so heated isn't calculated.", "The remaining notes are on the crystal's structure and ground state.", "A measured crystal that otherwise matches it is reported with a distortion to a lower symmetry, which the calculated one lacks.", "The gap in r²SCAN is typically 20 to 30% too narrow, by our tests."], "caution": "Some of these results are doubtful; see the notes after them.", "structure": {"cell": {"a": 7.338, "b": 7.769, "c": 7.58}, "sites": [["W", "8d", 0.2482, 0.2181, 0.0279], ["O", "8d", 0.0004, 0.2206, 0.9655], ["O", "8d", 0.2144, 0.2424, 0.2594], ["O", "8d", 0.2181, 0.4948, 0.0122]], "relaxed_in": "r²SCAN", "starting_structure": "a calculated one from the Materials Project"}, "values": {"net_doping_per_cm3": [1e+18, 1e+19, 1e+20, 1e+21], "seebeck_coefficient_microvolt_per_K": {"300 K": [-493, -302, -143, -25], "600 K": [-596, -399, -208, -54], "900 K": [-643, -445, -250, -83]}, "seebeck_coefficient_with_scattering_by_density_of_states_microvolt_per_K": {"300 K": [-394, -208, -93, -6], "600 K": [-528, -334, -166, -21], "900 K": [-593, -396, -209, -42]}, "seebeck_coefficient_by_axis_microvolt_per_K": {"a": {"300 K": [-494, -303, -143, -27], "600 K": [-597, -400, -210, -57], "900 K": [-645, -447, -252, -86]}, "b": {"300 K": [-408, -215, -63, -132], "600 K": [-535, -341, -184, -210], "900 K": [-713, -520, -358, -233]}, "c": {"300 K": [-497, -306, -144, -19], "600 K": [-596, -399, -207, -41], "900 K": [-637, -439, -243, -64]}}, "conductivity_over_relaxation_time_1e18_per_ohm_m_s": {"300 K": [0.062, 0.62, 6.1, 52], "600 K": [0.06, 0.6, 5.9, 51], "900 K": [0.058, 0.58, 5.7, 50]}, "conductivity_over_relaxation_time_by_axis_1e18_per_ohm_m_s": {"a": {"300 K": [0.099, 0.99, 9.8, 88], "600 K": [0.097, 0.97, 9.6, 87], "900 K": [0.094, 0.94, 9.4, 85]}, "b": {"300 K": [0.0051, 0.046, 0.22, 2.0], "600 K": [0.0025, 0.024, 0.18, 3.8], "900 K": [0.0024, 0.024, 0.23, 5.7]}, "c": {"300 K": [0.081, 0.81, 8.1, 66], "600 K": [0.08, 0.8, 7.9, 63], "900 K": [0.076, 0.76, 7.5, 60]}}, "fermi_level_above_the_conduction_band_bottom_eV": {"300 K": [-0.07, -0.01, 0.08, 0.35], "600 K": [-0.21, -0.09, 0.05, 0.34], "900 K": [-0.38, -0.2, 0.0, 0.32]}, "conductivity_mass_in_electron_masses": {"300 K": [0.46, 0.46, 0.47, 0.54], "600 K": [0.47, 0.47, 0.48, 0.55], "900 K": [0.49, 0.49, 0.49, 0.56]}, "seebeck_mass_in_electron_masses": {"300 K": [1.0, 1.0, 1.2, 0.83], "600 K": [1.1, 1.1, 1.1, 0.92], "900 K": [1.1, 1.1, 1.0, 0.96]}, "highest_power_factor_over_relaxation_time_1e10_W_per_m_K2_s": {"300 K": 12, "600 K": 28, "900 K": 43}, "doping_at_that_power_factor_per_cm3": {"300 K": 1e+20, "600 K": 2e+20, "900 K": 3e+20}, "seebeck_coefficient_at_that_power_factor_microvolt_per_K": {"300 K": -130, "600 K": -157, "900 K": -160}, "gap_of_these_bands_eV": 2.83}, "ground_state": {"method": "r²SCAN", "program": "dft", "energy_above_hull_meV_per_atom": 0, "magnetic_order": "none"}, "notes_on_the_results": {"notes": ["The bands are r²SCAN's, corrected by a fit to HSE06's own levels at 38 k-points. Near the edges the fit misses a point that is left out of it by about 2 meV, on average.", "The bands have a gap of 2.83 eV, against a gap of 1.94 eV in r²SCAN with spin–orbit coupling.", "Within 0.3 eV of their bottom, the conduction bands have minima at Γ (one valley) and at the zone-boundary point k = (0, 0.5, 0) (one valley, 0.07 eV higher). Here k is in the reciprocal axes of the conventional cell. Valleys with a barrier of under 15 meV between them count as one.", "The values without an axis are for grains of all orientations side by side. It can conduct under 5% as well along b as it does at best, so the coefficient there is of little use."], "on_the_method": {"known_error": "In our only tests with gaps over 1 eV in r²SCAN, on three oxides and TiCoSb, whose gaps reach 2.2 eV, it fell short of all 14 measured coefficients, typically by a third."}}, "run_times": {"this_property": ["r²SCAN+SOC single point with band energies, 7 runs (32 atoms, 3×3×3 k-mesh): from 23 s (bands at 9 k-points) to 1.7 min (bands at 56 k-points) on 16 vCPUs (AMD EPYC), summing to 6.0 min.", "Gaussian-process model of a hybrid's correction to the bands, 3 runs: 2 to 3 s each on 4 vCPUs (AMD EPYC), summing to 7 s.", "HSE06+SOC single point with band energies, 5 runs (32 atoms, 3×3×3 k-mesh, bands at 6 k-points, light settings): 5.6 to 7.7 min each on 16 vCPUs (AMD EPYC), summing to 34 min.", "BoltzTraP2, band interpolation and Boltzmann transport (32 atoms, 29 bands, 190 irreducible k-points): 6 s on 4 vCPUs (AMD EPYC).", "BoltzTraP2, band interpolation and search for valleys (32 atoms, 29 bands, 190 irreducible k-points): 3 s on 4 vCPUs (AMD EPYC).", "Together these used 11 vCPU-hours."]}}